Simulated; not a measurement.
{"formula": "HfCoAl2", "space_group": "Cmcm", "property": "plasma frequency and Fermi velocity", "method": {"name": "r²SCAN", "program": "The DFT code and BoltzTraP2 26.3.1", "known_error": "In our tests on 28 metals, its plasma frequencies missed the measured ones by 13% in the median and were mostly too high, most of all in the magnets Fe and FeSn, at 1.7 and 2.6 times the measured."}, "notes": ["BoltzTraP2 interpolated the bands from 726 irreducible k-points. The sums over the Fermi surface are at 300 K, without spin–orbit coupling. The plasma frequency is Drude's, unscreened. All electrons are taken to have one mean free path λ, which isn't calculated. Correlations that make electrons heavier are left out.", "The remaining notes are on the crystal's structure and ground state.", "r²SCAN puts the magnetic metals Cr, Fe and Co too low in energy beside many of their compounds, so one that has been made can seem unstable, most of all where that element is among its competing phases."], "structure": {"cell": {"a": 3.963, "b": 9.323, "c": 6.605}, "sites": [["Hf", "4c", 0, 0.0682, 0.25], ["Co", "4c", 0, 0.7903, 0.25], ["Al", "8f", 0, 0.3538, 0.052]], "relaxed_in": "r²SCAN", "starting_structure": "a calculated one from the Alexandria database"}, "values": {"plasma_frequency_eV": 3.91, "rms_fermi_velocity_1e5_m_per_s": 4.47, "resistivity_times_mean_free_path_1e-16_ohm_m2": 15.6, "lowest_plasma_frequency_eV": 2.77, "highest_plasma_frequency_eV": 4.77, "resistivity_times_mean_free_path_along_best_axis_1e-16_ohm_m2": 10.9, "resistivity_times_mean_free_path_along_worst_axis_1e-16_ohm_m2": 28.3}, "ground_state": {"method": "r²SCAN", "program": "dft", "energy_above_hull_meV_per_atom": 20, "magnetic_order": "none"}, "notes_on_the_results": {"notes": ["The plasma frequency is 4.77 eV along a, 3.93 along b and 2.77 along c, with a root mean square of 3.91. On their own k-mesh, these sums have 0.45 states per eV and atom at the Fermi level.", "The resistivity times λ is 10.9 × 10⁻¹⁶ Ω m² along a, 15.5 along b and 28.3 along c, with a harmonic mean of 15.6."]}, "run_times": {"this_property": ["r²SCAN single point with band energies (8 atoms, 400 k-points, bands at 120 k-points): 18 s on 4 vCPUs (AMD EPYC).", "r²SCAN single point with band energies, 4 runs (8 atoms, 400 k-points): from 7 s (bands at 308 k-points) to 13 s (bands at 726 k-points) on 16 vCPUs (AMD EPYC), summing to 41 s.", "BoltzTraP2, band interpolation and Boltzmann transport, 3 runs (8 atoms): from 7 s (6 bands, 120 irreducible k-points) to 10 s (5 bands, 726 irreducible k-points) on 4 vCPUs (AMD EPYC), summing to 24 s.", "Together these used 14 vCPU-minutes."]}}